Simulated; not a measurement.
{"formula": "C6H12CaO12Zn", "space_group": "C2/c", "property": "electric field gradients and quadrupole couplings", "method": {"name": "r²SCAN+rVV10", "program": "dft", "known_error": "In our tests on 74 crystals, 83 quadrupole couplings of various elements lay typically 10% from the measured ones, and within 25% four times in five, though small ones can be far off."}, "notes": ["The gradients are for atoms at rest. Vzz is the tensor's principal value of largest size. A coupling is the size of eQVzz/h, for the isotope's tabulated quadrupole moment Q (Stone, IAEA, INDC(NDS)-0833, 2021). A site's number counts its element's sites in the structure's order.", "Our tests had no ²H. Where water or a CH₃, NH₃ or NH₄ group turns, a measured coupling is an average, and can be far smaller.", "The remaining notes are on the crystal's structure and ground state.", "The gap in r²SCAN+rVV10 is typically 20 to 30% too narrow, by our tests."], "caution": "Some of these results are doubtful; see the notes after them.", "values": {"sites": {"Ca": {"Vzz_1e21_V_per_m2": -1.89, "asymmetry": 0.39, "isotope": "43Ca", "quadrupole_coupling_size_MHz": 1.87, "highest_NQR_line_MHz": 0.394}, "Zn": {"Vzz_1e21_V_per_m2": -2.57, "asymmetry": 0.16, "Vzz_axis": "at 29° to its shortest bond (to O)", "isotope": "67Zn", "quadrupole_coupling_size_MHz": 7.57, "highest_NQR_line_MHz": 2.26}, "H1": {"Vzz_1e21_V_per_m2": 3.46, "asymmetry": 0.12, "isotope": "2H", "quadrupole_coupling_size_MHz": 0.239, "highest_NQR_line_MHz": 0.186}, "H2": {"Vzz_1e21_V_per_m2": 3.57, "asymmetry": 0.12, "isotope": "2H", "quadrupole_coupling_size_MHz": 0.247, "highest_NQR_line_MHz": 0.193}, "H3": {"Vzz_1e21_V_per_m2": 2.72, "asymmetry": 0.06, "isotope": "2H", "quadrupole_coupling_size_MHz": 0.188, "highest_NQR_line_MHz": 0.144}, "H4": {"Vzz_1e21_V_per_m2": 3.47, "asymmetry": 0.13, "isotope": "2H", "quadrupole_coupling_size_MHz": 0.24, "highest_NQR_line_MHz": 0.188}, "H5": {"Vzz_1e21_V_per_m2": 3.92, "asymmetry": 0.11, "isotope": "2H", "quadrupole_coupling_size_MHz": 0.271, "highest_NQR_line_MHz": 0.211}, "H6": {"Vzz_1e21_V_per_m2": 2.65, "asymmetry": 0.02, "isotope": "2H", "quadrupole_coupling_size_MHz": 0.183, "highest_NQR_line_MHz": 0.138}, "C1": {"Vzz_1e21_V_per_m2": 3.95, "asymmetry": 0.34}, "C2": {"Vzz_1e21_V_per_m2": 4.01, "asymmetry": 0.37}, "C3": {"Vzz_1e21_V_per_m2": -1.09, "asymmetry": 0.78}, "O1": {"Vzz_1e21_V_per_m2": -12.8, "asymmetry": 0.45, "isotope": "17O", "quadrupole_coupling_size_MHz": 7.9, "highest_NQR_line_MHz": 2.28}, "O2": {"Vzz_1e21_V_per_m2": -13.9, "asymmetry": 0.84, "isotope": "17O", "quadrupole_coupling_size_MHz": 8.61, "highest_NQR_line_MHz": 2.34}, "O3": {"Vzz_1e21_V_per_m2": -14.3, "asymmetry": 0.65, "isotope": "17O", "quadrupole_coupling_size_MHz": 8.87, "highest_NQR_line_MHz": 2.48}, "O4": {"Vzz_1e21_V_per_m2": -13.2, "asymmetry": 0.52, "isotope": "17O", "quadrupole_coupling_size_MHz": 8.19, "highest_NQR_line_MHz": 2.34}, "O5": {"Vzz_1e21_V_per_m2": -10.4, "asymmetry": 0.99, "isotope": "17O", "quadrupole_coupling_size_MHz": 6.41, "highest_NQR_line_MHz": 1.7}, "O6": {"Vzz_1e21_V_per_m2": -10.9, "asymmetry": 0.88, "isotope": "17O", "quadrupole_coupling_size_MHz": 6.76, "highest_NQR_line_MHz": 1.82}}}, "structure": {"cell": {"a": 13.425, "b": 7.555, "c": 12.978, "beta": 120.24}, "sites": [["Ca", "4e", 0, 0.1248, 0.25], ["Zn", "4c", 0.25, 0.25, 0], ["H", "8f", 0.039, 0.192, 0.9738], ["H", "8f", 0.1008, 0.3065, 0.0901], ["H", "8f", 0.1133, 0.3802, 0.6247], ["H", "8f", 0.1485, 0.3299, 0.4512], ["H", "8f", 0.1676, 0.1418, 0.5092], ["H", "8f", 0.2533, 0.3363, 0.7441], ["C", "8f", 0.1267, 0.169, 0.7396], ["C", "8f", 0.1575, 0.4973, 0.2912], ["C", "8f", 0.1626, 0.3495, 0.7194], ["O", "8f", 0.0715, 0.0696, 0.6512], ["O", "8f", 0.109, 0.2215, 0.4522], ["O", "8f", 0.1028, 0.2749, 0.0182], ["O", "8f", 0.1129, 0.3561, 0.2358], ["O", "8f", 0.1525, 0.1168, 0.8436], ["O", "8f", 0.2009, 0.4877, 0.9032]], "relaxed_in": "r²SCAN+rVV10", "starting_structure": "a measured one from the Crystallography Open Database"}, "ground_state": {"method": "r²SCAN+rVV10", "program": "dft", "energy_above_hull_meV_per_atom": 69, "magnetic_order": "none"}, "notes_on_the_results": {"notes": ["Where the asymmetry is near 1, Vzz's sign and axis say little.", "The remaining notes are on the crystal's structure and ground state.", "Its volume ends 6% smaller than in the measured structure from which it began. The calculation leaves out thermal and zero-point expansion."]}, "run_times": {"this_property": ["r²SCAN+rVV10 single point with electric field gradients (64 atoms, 75 k-points): 22 s on 16 vCPUs (AMD EPYC)."]}}